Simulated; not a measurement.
{"formula": "LiTbSe2", "space_group": "R-3m", "property": "effective masses", "method": {"name": "r²SCAN without spin–orbit coupling or phonons, as the bare bands' conductivity masses, averaged over each edge's carriers at 300 K", "program": "Our DFT code and BoltzTraP2 26.3.1", "known_error": "We have no test with 4f electrons in the core, and in our tests against HSE06 with spin–orbit coupling, r²SCAN's mean masses were 8% off for the electrons of 12 semiconductors and 13% off for the holes of nine, which were mostly too light."}, "notes": ["A carrier's mass is the harmonic mean over directions.", "The distance to the next band is the least at one k-point, among the states within 0.1 eV of the edge.", "Real 4f levels, which are left out, can lie within the gap, and then take the place of a band edge.", "Coordinates of k are in the reciprocal axes of the conventional cell.", "The remaining notes are on the crystal's structure and ground state.", "Tb is calculated as trivalent, with its 4f electrons held in the core, so their moment and levels are left out. Its PAW file is pslibrary's, regenerated with an added f projector that was set by agreement with VASP.", "The gap in r²SCAN is typically 20 to 30% too narrow, by our tests."], "caution": "The crystal's structure or ground state is in some doubt; see the notes after the results.", "structure": {"cell": {"a": 4.074, "c": 19.484}, "sites": [["Li", "3a", 0, 0, 0], ["Tb", "3b", 0, 0, 0.5], ["Se", "6c", 0, 0, 0.2507]], "relaxed_in": "r²SCAN", "starting_structure": "a calculated one from the Materials Project"}, "values": {"electron_mass_mₑ": 0.44, "electron_masses_by_direction_mₑ": {"in the ab plane": 0.41, "along c": 0.53}, "electron_density_of_states_mass_mₑ": 1.1, "effective_density_of_conduction_states_at_300_K_per_cm3": 3.1e+19, "conduction_bottom_at": "zone-boundary point k = (0, 0.5, 1)", "distance_to_the_next_conduction_band_eV": 2.66, "hole_mass_mₑ": 0.76, "hole_masses_by_direction_mₑ": {"in the ab plane": 1.9, "along c": 0.35}, "hole_density_of_states_mass_mₑ": 2.1, "effective_density_of_valence_states_at_300_K_per_cm3": 7.4e+19, "valence_top_at": "Γ", "distance_to_the_next_valence_band_eV": 0.04}, "ground_state": {"method": "r²SCAN", "program": "our DFT code", "energy_above_hull_meV_per_atom": 0, "magnetic_order_without_4f_moments": "none"}, "notes_on_the_results": {"notes": ["The remaining notes are on the crystal's structure and ground state.", "Learned potentials relaxed some other structures of this formula and put them higher, and DFT didn't calculate them, so one may still be lower."]}, "run_times": {"this_property": ["Our DFT code, r²SCAN single point with band energies, 7 runs (4 atoms, 108 k-points): from 5 s (bands at 58 k-points) to 9 s (bands at 320 k-points) on 4 vCPUs (AMD EPYC), summing to 48 s.", "BoltzTraP2, band interpolation and Boltzmann transport (4 atoms, 4 bands, 744 irreducible k-points): 32 s on 4 vCPUs (Intel Xeon).", "Together these used 5.3 vCPU-minutes."]}}